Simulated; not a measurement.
{"formula": "Sc6Ru7Al16", "space_group": "Fm-3m", "property": "electron–phonon coupling and superconductivity", "method": {"name": "An attempt at harmonic phonons and their coupling to the electrons by linear response in r²SCAN, without spin–orbit coupling, and then at the isotropic Eliashberg equations, with an assumed μ* of 0.13, the conventional value (arXiv:cond-mat/9604124), which we take at the phonons' root mean square energy", "program": "dft"}, "notes": ["The DFT code relaxed the crystal again in r²SCAN, where its volume is the same. Linear response gave its harmonic phonons and their coupling to the electrons, on a mesh that stands for a supercell 12 Å wide. The electrons' smearing of 0.4 eV, with which the phonons were calculated, can hide a weak charge-density wave. For the sums over the Fermi surface, the phonons and their coupling were interpolated onto a much denser mesh."], "caution": "Some of these results are doubtful; see the notes after them.", "structure": {"cell": {"a": 12.315}, "sites": [["Sc", "24e", 0.289, 0, 0], ["Ru", "4a", 0, 0, 0], ["Ru", "24d", 0, 0.25, 0.25], ["Al", "32f", 0.1205, 0.1205, 0.1205], ["Al", "32f", 0.3351, 0.3351, 0.3351]], "relaxed_in": "r²SCAN", "starting_structure": "a calculated one from the Materials Project"}, "values": {"electron_phonon_coupling_lambda": null, "superconducting_temperature_K": null}, "ground_state": {"method": "r²SCAN", "program": "dft", "energy_above_hull_meV_per_atom": 11, "magnetic_order": "none"}, "notes_on_the_results": {"notes": ["No value is given. Its Fermi surface has features that are too fine for the mesh. There were 2 runs, in which the phonons' mesh, the k-points and the Fermi surface's mesh stood for supercells of the following widths. At 12, 37 and 99 Å, the Fermi surface wasn't well resolved, and λ was 0.70. At 12, 37 and 148 Å, the same happened. No larger mesh was tried, by our limits on a calculation's memory and time.", "The run's numbers follow all the same. They may be far off.", "Coupling: λ = 0.70, with 0.82 states per eV per atom at r²SCAN's Fermi level. The density of states is averaged over much less than 0.1 eV, and a mean over that range differs from it. The phonons that couple have a logarithmic mean of 23.0 meV and a root mean square of 27.8 meV, so λ⟨ω²⟩ = 538 meV². That product goes inversely as the mass of the atoms that move, so it weighs light atoms most, and compares the strength of scattering only between crystals of like masses. The highest phonon is 47.8 meV.", "Phonons under 22.8 meV give half of λ. By wavevector, the 44% of the zone that couples most strongly gives half. The three lowest of the 87 branches give 7%. By the atoms that move, Sc gives 0.17, Ru gives 0.20 and Al gives 0.32.", "Transition: the isotropic Eliashberg equations give 6.4 K with an assumed repulsion of μ* = 0.13 at the phonons' root mean square energy, 8.8 K with 0.10 and 4.5 K with 0.16. McMillan's formula gives 7.0 K, and Allen and Dynes's 7.3 K.", "The anisotropic equations, which let the gap vary over the Fermi surface as it can in a clean crystal, and follow the density of states away from the Fermi level, give 6.4 K. At a quarter of that temperature, the middle 90% of the states at the Fermi level have gaps of 0.70 to 1.18 meV, a spread of 49% of their mean.", "The coupling makes the electrons 1 + λ = 1.70 times as heavy, and with that their heat capacity over the temperature is γ = 94.81 mJ/(mol K²) per formula unit. The bands alone give a plasma energy of E = 2.5 eV and a Fermi speed of v = 0.22 × 10⁶ m/s, in the mean over directions. Without defects, the London penetration depth is then ħc√(1 + λ)/E = 101 nm. Mitrović's fit gives a superconducting gap of Δ = 1 meV for the isotropic transition, and so a coherence length of ħv/(πΔ(1 + λ)) = 27.2 nm.", "With an eighth of the points on the mesh for the Fermi surface, λ comes out 24% higher, and the transition 5.1 K higher. That is usually mostly the coarser mesh's own error, and no error bar. The density of states on the mesh for the Fermi surface is 26% above the converged one, so λ is probably about as much too high. The figure that is given for the states at the Fermi level is the converged one, and not the mesh's. These numbers are from the run at 12, 37 and 148 Å. At q = (0.5, 0.5, 0.5) in the reciprocal axes of the cell that is given, where a distortion would double the primitive cell, the phonons are merely interpolated, so an instability there could be missed.", "The Fermi level lies on a narrow peak, where the density of states is 53% above its mean over about 0.2 eV either way. The smeared phonons don't feel that peak, and scattering would wash it out, so λ may be too high. Spin fluctuations are left out, and if they are strong here they would lower the transition, or remove it."], "on_the_method": {"known_error": "In our tests on 39 superconductors it gave 0.3 to 5.5 times the measured transition temperature, and typically 1.3 times, on 20 its λ was typically 1.5 times the value inferred from experiment, and a few metals that hardly superconduct, or don't, got transitions of up to 12 K. Those runs had passed the checks that this one failed."}}, "run_times": {"this_property": ["r²SCAN single point (29 atoms, 3×3×3 k-mesh): 9 s on 4 vCPUs (AMD EPYC).", "r²SCAN single point (29 atoms, 6×6×6 k-mesh): 8 s on 16 vCPUs (AMD EPYC).", "r²SCAN relaxation (29 atoms, 5×5×5 k-mesh, 3 steps): 10 s on 16 vCPUs (AMD EPYC).", "r²SCAN DFPT electron–phonon coupling with its ground state, Boltzmann resistivity and Eliashberg equations, 2 runs (29 atoms, 108 k-points, 4-point q-mesh): 4.4 h (6,912-point fine k- and q-mesh) and 6.7 h (2,048-point fine k- and q-mesh) on 60 vCPUs (Intel Xeon).", "Together these used 668 vCPU-hours."]}}